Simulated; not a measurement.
{"formula": "AuRhTeO6", "space_group": "P-31c", "property": "band gap", "method": {"name": "HSE06, without phonons or spin–orbit coupling, but for the values that name the coupling", "program": "dft", "known_error": "We have no test on such magnets, and in our tests on 44 magnetic insulators of 3d metals HSE06 missed the measured gap by 0.7 eV on average."}, "notes": ["That is with the moments along c, and is only an estimate, since a magnet's band edges may be other states in the two methods.", "The remaining notes are on the crystal's structure and ground state.", "r²SCAN can choose the wrong magnetic order, or give one to a crystal that really has none."], "caution": "The crystal's structure or ground state is in some doubt; see the notes after the results.", "structure": {"cell": {"a": 5.184, "c": 9.21}, "sites": [["Au", "2b", 0, 0, 0], ["Rh", "2c", "1/3", "2/3", 0.25], ["Te", "2d", "2/3", "1/3", 0.25], ["O", "12i", 0.006, 0.3668, 0.633]], "relaxed_in": "r²SCAN", "starting_structure": "a calculated one from the Alexandria database"}, "values": {"band_gap_eV": 0.99, "gap_type": "direct", "valence_top_at": "L", "conduction_bottom_at": "L", "least_direct_gap_eV": 0.99, "band_gap_with_spin_orbit_eV": 1.0, "sizes_of_the_largest_moments_within_atomic_spheres_μB": {"Au": 0.84, "O": 0.12}}, "ground_state": {"method": "r²SCAN", "program": "dft", "energy_above_hull_meV_per_atom": 105, "band_gap_eV": 0.11, "band_gap_with_spin_orbit_eV": 0.12, "magnetic_order": "antiferromagnetic", "kind_of_order_is_decided_in_this_method": false}, "notes_on_the_results": {"notes": ["The gap with spin–orbit coupling is HSE06's, plus the 0.01 eV that the coupling adds to the gap in r²SCAN on this structure.", "The coupling changes the ground state's gap by at most a third, and on average narrows its direct gaps by under a third of the least one, so the bands are taken not to be inverted by it.", "The remaining notes are on the crystal's structure and ground state.", "The magnetic order is undecided, since the states that were compared may fill their orbitals differently."]}, "run_times": {"this_property": ["HSE06 single point with band energies, 2 runs (18 atoms, 48 k-points, spin-polarised): 61 s (bands at 5 k-points) and 64 s (bands at 6 k-points) on 16 vCPUs (AMD EPYC).", "PBEsol+U single point (18 atoms, 18 k-points, spin-polarised): 6 s on 4 vCPUs (AMD EPYC).", "HSE06 single point (18 atoms, 48 k-points, spin-polarised): 37 s on 16 vCPUs (AMD EPYC).", "Together these used 44 vCPU-minutes."]}}